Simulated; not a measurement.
{"title": "HF breaking the last Si–N back bond of (*N)SiF₃, with H₂O as the proton's relay, on amorphous Si₃N₄ with 4.3 NH₂ and 4.3 NH per nm² (after 2 HF), at site 3", "sort": "cleavage of the last back bond", "process": "chemical etching, by neutral molecules or atoms in a vacuum, with no ions, light or solvent", "equation": "(*N)SiF₃ + HF(g) + H₂O(g) → *NH + H₂O(g) + SiF₄(g)", "notation": "A star marks an atom that is bound to the rest of the solid, a dot a dangling bond, and (g) one molecule or atom in the gas.", "surface": "amorphous Si₃N₄ with 4.3 NH₂ and 4.3 NH per nm². On the reacting Si atom, F took the place of NH₂. The surface had already been through (*N)₃SiF + HF(g) → (*N)₂SiF₂ + *NH. Then came (*N)₂SiF₂ + HF(g) → (*N)SiF₃ + *NH. Each earlier step gave the lowest such product that a search found, whatever its barrier. The reacting atom also has a dative bond to *NH₂, which the step's equation leaves out. The values are those of this slab's site 3 alone, and a glass's other sites can differ widely, even with the same formula.", "molecules": ["HF, hydrogen fluoride", "H₂O, water"], "series": [{"series": "A molecule breaks one of a surface atom's bonds (the etchant: HF; the surface: amorphous Si₃N₄ with 4.3 NH₂ and 4.3 NH per nm²; the site: 3; the bond: to *N (a back bond); the atom's end groups: F₃; the atom's bonds to the solid: 1; the earlier steps: 2 × HF)", "what_changes": "the proton's relay", "here": "H₂O"}, {"series": "A molecule breaks one of a surface atom's bonds (the etchant: HF; the proton's relay: H₂O; the atom's end groups: F₃; the atom's bonds to the solid: 1; the earlier steps: 2 × HF; the kind of bond: one to the solid)", "what_changes": "the surface and its site", "here": "amorphous Si₃N₄ with 4.3 NH₂ and 4.3 NH per nm²; site 3; (*N)SiF₃; bond to *N (a back bond)"}, {"series": "A molecule breaks one of a surface atom's bonds (the etchant: HF; the proton's relay: H₂O; the surface: amorphous Si₃N₄ with 4.3 NH₂ and 4.3 NH per nm²; the site: 3; the atom's end groups at first: F; the kind of bond: one to the solid; the earlier steps' gas: HF)", "what_changes": "the number of earlier steps on that atom", "here": "2, (*N)SiF₃, bond to *N (a back bond)"}], "method": {"slab": "The slab was cut from a glass that learned NEP potentials quenched from the melt, and that r²SCAN+rVV10 relaxed to zero stress. Its lower part is held, and the cut bonds there are capped with H. The learned PET-MAD-S 1.6 annealed both the glass and the slab's top, and r²SCAN+rVV10 then chose among several forms. For this record DFT relaxed all but the 39 held atoms of the slab's 107 (Si₃₁N₄₅H₂₈F₃), in a periodic cell of 10.73 by 10.87 Å at 87° (1.16 nm²) that is 27.5 Å high. The cell's sides and the held atoms' places were set beforehand, with our DFT code, another plane-wave PAW code.", "dft": "Plane-wave PAW DFT in VASP 6.6.1, with a cutoff of 500 eV, the Γ point alone, Gaussian smearing of 0.01 eV and a dipole correction. Each gas is one molecule in a box, at the same cutoff. The PAW datasets are VASP's F_GW_new, H_GW, N_GW_new, O_GW_new and Si, whose projectors are applied in real space on slabs. Structures were converged on r²SCAN+rVV10's own forces, to 0.03 eV/Å unless a doubt says otherwise, by our optimiser, in which a learned potential only chooses the next point. Each energy is then a single point from a fresh start, with its total moment held at a whole number. Where a closed shell on a slab had orbitals that polarise easily, or a narrow gap, a start with opposed moments was tried too, and a triplet if that won, if the gap was narrow or, in r²SCAN+rVV10, if one atom had filled and empty levels close together. A molecule with a small gap was tried at other total moments. Other methods began from r²SCAN+rVV10's moments, and on a slab kept an open shell's total. The lowest state is given, and that search can miss a lower one. The values in HSE06-D3(BJ), rev-vdW-DF2 and RPBE are such single points on r²SCAN+rVV10's structures, and not those methods' own minima or saddles. RPBE has no dispersion term, so can put a state that dispersion binds, as it does a large adsorbed molecule, far too high. Short launches in RPBE start each run, seed its spins, and print the charges of r²SCAN+rVV10's orbitals, which they then hold still. Their energies and forces, of which VASP can warn, aren't used. HSE06's exact exchange is on VASP's coarser grid (PRECFOCK = Fast), which by an estimate puts about 1% of such cases off by 0.02 to 0.05 eV, or over 10% of a small value.", "search": "Paths were searched with the potential PET-MAD (PET-MAD-S 1.6, learned from r²SCAN without spin), with D3(BJ) added. From 1 choice of reacting atoms it relaxed 154 poses with the bonds half made, tried to climb from 4 of them to saddles, and drove the bonds from 42 other starts, and found 5 paths, repeats included. 4 of the lowest paths were then tried in DFT. Each saddle has a negative curvature in DFT, and was followed down on both sides. A lower path, or another reaction altogether, may exist. Any barrier between the gas and the path's start wasn't searched for in DFT. Beside those counts, a second search from 22 new starts, with another learned potential, offered DFT two further paths. The lowest product was also sought by a second search, from new starts. Adsorbed forms were then sought again, by 350 relaxations on PET-MAD, this time also keeping those in which a proton passes to a base. Some began on the nearby NH₂ groups, which was only tried for hydrogen halides. DFT relaxed 1 of the new forms, which gave the adsorbed complex. ", "zero_point_terms": "They are harmonic, from the vibrations of 18 atoms at and around the reacting bonds, with all the others held. DFT's are from central differences of 0.03 Å, which soften the turning of an X–H, so that a free H₂'s or HF's reads up to about 200i cm⁻¹. "}, "known_errors": ["Where 17 saddles from the same search were set against experiments, mostly for small molecules on silicon and metals, r²SCAN+rVV10's energy from the gas was off by 0.38 eV on average (70% of their mean size), and too low in 16. Against seven measured activation energies of eliminations from silanes, halodisilanes and germanes in the gas, r²SCAN+rVV10 with zero-point terms was off by 0.18 eV on average (8%), and missed our mark on the changes between like reactions (0.28 eV off, or about 100% of their mean size). On those molecules ωB97M-V (7%) and CCSD(T) (5%) met our marks. The highest step of one atom's removal didn't predict the measured activation energies of eight whole etches of Si and SiO₂, and missed our mark. Three of those, all by halogens or their atoms, had a stage for which no path to a stable product was found, and the other five were off by 0.8 eV on average (about 80%). These checks, and any counts of repeated searches, are from calculations in our DFT code, another code. The quickest 26 of 28 steps that were searched afresh in both codes had the same sort of outcome, though in one a search found only a part of the path. Their r²SCAN+rVV10 barriers and other energies differed by a mean 0.018 eV (under 2%), and by at most 0.05 eV but for two reaction energies (0.13 and 0.28 eV), whose searches probably found different products. The other 2 weren't compared.", "In a random 44 steps with a whole barrier, a harder search from another seed moved that by a mean 0.04 eV (3%), and lowered no highest saddle by over 0.05 eV, but in two it found only a barrier 0.3 or 0.5 eV (5 or 48%) higher. Of eight with a partial or stray path, it lowered one by 1.05 eV (75% of those barriers' mean). Of 11 with no barrier, it gave a saddle in one. ", "Energies are electronic ones, extrapolated to no smearing, with no zero-point, thermal or entropy terms and no spin–orbit coupling. They hold for this slab and coverage, and the slab's size wasn't varied for this case.", "A lower adsorbed form may still lie nearby. ", "A surface that earlier steps prepared may not be in its lowest form. "], "doubts": ["This is one patch of 1.2 nm² of one glass, whose sites differ from each other and from other patches'. Its top has tetrahedra that share an edge, which may be unusually reactive.", "Some of these results are doubtful; see the notes after them."], "reacting_bonds": {"mechanism_searched": "The reacting Si atom gains F, and the N atom from which it parts gains H. The proton goes by way of H₂O, which takes it and gives up one of its own.", "site_and_mechanism": "by a relay", "bonds_to_form": ["Si63–F108", "O110–H109", "N66–H111"], "bonds_to_break": ["F108–H109", "O110–H111", "Si63–N66"], "bonds_free_to_break_or_stay": ["Si63–N100"]}, "outcome": "4 saddles were found on the path. A proton is held on the way by the surface's own N, so the surface helps this path as a base or a relay would. A neighbouring NH₂ holds one of the water's protons until the bond has parted, and the water then relays it. At the highest saddle the bond has already stretched to 3.6 Å, as the SiF₄ swings away on its dative bond. ", "values": [{"quantity": "barrier", "definition": "The energy of saddle 3 less that of the adsorbed complex. It's the path's largest rise from a minimum to a later saddle. The path itself starts 0.33 eV above the latter, and no barrier between those two was calculated. Each method takes its own largest such value, among the sound states that it calculated, so in RPBE it's from the adsorbed complex to saddle 1.", "eV": {"r²SCAN+rVV10": 1.19, "HSE06-D3(BJ)": 1.29, "rev-vdW-DF2": 1.26, "RPBE": 1.03}, "agreement": "The slab's 3 methods with dispersion span 0.10 eV, or 8% of r²SCAN+rVV10's value.", "zero_point_term_to_add_eV": {"r²SCAN+rVV10": 0.15}}, {"quantity": "saddle's energy from the gas", "definition": "The energy of saddle 3 less that of the reactants apart. It's negative where the saddle lies below the gas's level. Each method takes its own largest such value, among the sound states that it calculated, so in RPBE it's from the reactants apart to saddle 1.", "eV": {"r²SCAN+rVV10": -0.3, "HSE06-D3(BJ)": -0.1, "rev-vdW-DF2": -0.18, "RPBE": 0.29}, "agreement": "The slab's 3 methods with dispersion agree on the sign, and span 0.20 eV, or 67% of r²SCAN+rVV10's value. RPBE, without dispersion, has the opposite sign to r²SCAN+rVV10.", "zero_point_term_to_add_eV": {"r²SCAN+rVV10": 0.29}}, {"quantity": "reverse barrier"}, {"quantity": "largest rise"}, {"quantity": "adsorption energy", "definition": "The energy of the adsorbed complex less that of the reactants apart. It's negative where the gas binds, and includes a proton's move to a base. Only places near the reacting sites were searched.", "eV": {"r²SCAN+rVV10": -1.49, "HSE06-D3(BJ)": -1.39, "rev-vdW-DF2": -1.44, "RPBE": -0.74}, "agreement": "The slab's 3 methods with dispersion agree on the sign, and span 0.10 eV, or 7% of r²SCAN+rVV10's value. RPBE, without dispersion, has the same sign as r²SCAN+rVV10.", "zero_point_term_to_add_eV": {"r²SCAN+rVV10": 0.14}}, {"quantity": "reaction energy", "definition": "The energy of the products apart less that of the reactants apart. It's negative where the step releases energy. The surface after was relaxed from this path's end, and may not be in its lowest form.", "eV": {"r²SCAN+rVV10": -0.49, "HSE06-D3(BJ)": -0.34, "rev-vdW-DF2": -0.45, "RPBE": -1.09}, "agreement": "The slab's 3 methods with dispersion agree on the sign, and span 0.15 eV, or 31% of r²SCAN+rVV10's value. RPBE, without dispersion, has the same sign as r²SCAN+rVV10.", "zero_point_term_to_add_eV": {"r²SCAN+rVV10": 0.06}}, {"quantity": "reaction energy before anything leaves"}, {"quantity": "desorption energy of what leaves"}], "rate_constants": {"about": "log₁₀ of rates in s⁻¹ over one saddle at one site, by harmonic transition-state theory. Each takes its method's energies, and r²SCAN+rVV10's quantum vibrations of the atoms that the zero-point terms cover, with those under 50 cm⁻¹ raised to that. The spread is that of the methods with dispersion. It isn't the whole error, since tunnelling, other paths, anharmonic motion and the other atoms' entropy are left out. None is given where a barrier is too low for the theory, or from a molecule that the method binds by under 3kT. They haven't been checked against measurements, and aren't rates of growth or etching.", "tables": [{"of": "From the adsorbed complex over saddle 3. In RPBE another of the path's rises is larger, so there the step can be slower than this. ", "rates": [{"celsius": 25, "log10_per_second": {"r²SCAN+rVV10": -10.8, "HSE06-D3(BJ)": -12.4, "rev-vdW-DF2": -11.9, "RPBE": -7.0}, "spread_in_decades": 1.6}, {"celsius": 250, "log10_per_second": {"r²SCAN+rVV10": -1.2, "HSE06-D3(BJ)": -2.1, "rev-vdW-DF2": -1.8, "RPBE": 0.9}, "spread_in_decades": 0.9}, {"celsius": 600, "log10_per_second": {"r²SCAN+rVV10": 3.8, "HSE06-D3(BJ)": 3.2, "rev-vdW-DF2": 3.4, "RPBE": 5.1}, "spread_in_decades": 0.6}]}, {"of": "Backwards from the path's end over saddle 3. The molecule can desorb instead, so this doesn't rank gases by how readily they react.", "rates": [{"celsius": 25, "log10_per_second": {"r²SCAN+rVV10": -11.1, "HSE06-D3(BJ)": -10.3, "rev-vdW-DF2": -9.5, "RPBE": null}, "spread_in_decades": 1.6}, {"celsius": 250, "log10_per_second": {"r²SCAN+rVV10": -1.5, "HSE06-D3(BJ)": -1.1, "rev-vdW-DF2": -0.7, "RPBE": null}, "spread_in_decades": 0.8}, {"celsius": 600, "log10_per_second": {"r²SCAN+rVV10": 3.4, "HSE06-D3(BJ)": 3.7, "rev-vdW-DF2": 3.9, "RPBE": null}, "spread_in_decades": 0.5}]}]}, "notes": ["In the adsorbed complex a proton is already shared or has passed to a base, and no other bond has changed. That is the lowest state found before the highest saddle.", "Where two minima follow each other on the path, the saddle between them wasn't located. They can differ in conformation or in bonding.", "No saddle was located between intermediate 3 and intermediate 4. But a chain of 15 DFT points joins them, in steps of at most 0.45 Å for an atom and 0.15 Å for a bond, and in r²SCAN+rVV10 its top lies at -0.56 eV, against -0.30 eV for saddle 3.", "A separate search over sites and conformers found no product of this equation alone that lies more than 0.05 eV below this path's."], "states": {"about": "All of these are r²SCAN+rVV10's, unless a key names another method. An atom's number is its place in the cell, and a bonded neighbour is any atom within about 1.3 times the sum of the covalent radii, which at a saddle can be a mere contact. Energies count from the surface before the step, with any arriving gas far away. An imaginary wavenumber is from DFT's curvature along a direction that the optimiser's model gave, so its size is roughly a lower limit. Stiff vibrations are the harmonic ones above 1300 cm⁻¹, of the atoms around the reacting bonds alone. A slab's gap and edges are those of the whole thin slab at its k-points, surface states and underside included, so they aren't the material's own. Where a molecule has no bound empty level, its LUMO is a state of its box. The dipole is the whole cell's, and is positive where its positive end is on top. Bader's charges are from VASP's smooth valence density, in basins that critic2 found, and in tests lay up to 0.23 e from those of our DFT code (about 6% of Si's, and 10% of H's). ", "in_order": [{"state": "the surface before the step", "is": "a minimum", "lengths_Å": {"Si63–N66": 1.72, "Si63–N100": 2.15}, "stiff_vibrations_per_cm": [1541, 1555, 3491, 3537, 3578, 3641], "bonded_neighbours_Å": {"Si63": "F104 1.61, F106 1.61, F103 1.63, N66 1.72, N100 2.15", "N66": "Si63 1.72, Si71 1.74, Si51 1.75", "N100": "H101 1.01, H102 1.01, Si71 1.76, Si63 2.15"}, "bader_charges_e": {"Si63": 3.22, "N66": -2.31, "N100": -1.68}, "gap_eV": {"r²SCAN+rVV10": 3.96, "HSE06-D3(BJ)": 4.64}, "band_edges_from_the_vacuum_eV": {"r²SCAN+rVV10": {"highest_filled": -4.94, "lowest_empty": -0.98}, "HSE06-D3(BJ)": {"highest_filled": -5.59, "lowest_empty": -0.95}}, "dipole_e_Å": 0.22, "angles_deg": {"Si63–N100–Si71": 86}}, {"state": "the first arriving gas", "is": "a molecule of HF", "lengths_Å": {"F108–H109": 0.92}, "stiff_vibrations_per_cm": [4055], "bonded_neighbours_Å": {"F108": "H109 0.92", "H109": "F108 0.92"}, "bader_charges_e": {"F108": -0.77, "H109": 0.77}, "homo_lumo_gap_eV": {"r²SCAN+rVV10": 9.72, "HSE06-D3(BJ)": 10.73}}, {"state": "the second arriving gas", "is": "a molecule of H₂O", "lengths_Å": {"O110–H111": 0.96}, "stiff_vibrations_per_cm": [1629, 3778, 3882], "bonded_neighbours_Å": {"O110": "H111 0.96, H112 0.96", "H111": "O110 0.96"}, "bader_charges_e": {"O110": -1.25, "H111": 0.62}, "homo_lumo_gap_eV": {"r²SCAN+rVV10": 7.19, "HSE06-D3(BJ)": 7.95}}, {"state": "the adsorbed complex", "is": "a minimum off the path, the lowest that was found before the step's heavy atoms react, which may lie at another site", "energy_eV": -1.49, "lengths_Å": {"O110–H109": 3.66, "F108–H109": 1.35, "O110–H111": 1.01, "H109–N72": 1.13, "H109–Si59": 2.38}, "bonded_neighbours_Å": {"Si59": "N55 1.67, N49 1.69, N50 1.71, N72 1.83", "N72": "H90 1.02, H109 1.13, Si69 1.82, Si59 1.83", "F108": "none", "H109": "N72 1.13", "O110": "H112 0.96, H111 1.01", "H111": "O110 1.01"}, "bader_charges_e": {"Si59": 3.08, "N72": -1.88, "F108": -0.82, "H109": 0.61, "O110": -1.35, "H111": 0.7, "sum over the atoms from the gas": -0.22}, "gap_eV": {"r²SCAN+rVV10": 4.13, "HSE06-D3(BJ)": 4.95}, "dipole_e_Å": -0.04, "other_bonds_since_the_reactants": "N72–H109 formed"}, {"state": "the path's start", "is": "a minimum", "energy_eV": -1.16, "lengths_Å": {"Si63–F108": 5.65, "O110–H109": 1.49, "N66–H111": 5.88, "F108–H109": 0.99, "O110–H111": 0.97, "Si63–N66": 1.73, "Si63–N100": 2.11}}, {"state": "saddle 1", "is": "a saddle", "energy_eV": -0.58, "lengths_Å": {"Si63–F108": 2.18, "O110–H109": 1.33, "N66–H111": 5.36, "F108–H109": 1.05, "O110–H111": 0.96, "Si63–N66": 1.82, "Si63–N100": 1.99}, "angles_deg": {"H109–F108–Si63": 129, "N66–Si63–F108": 86, "N100–Si63–F108": 77, "F108–H109–O110": 168, "H111–O110–H109": 110, "O110–H111–N66": 51, "Si63–N66–H111": 64}, "bonded_neighbours_Å": {"Si63": "F104 1.63, F106 1.63, F103 1.65, F108 2.18, N66 1.82, N100 1.99", "N66": "Si71 1.71, Si51 1.72, Si63 1.82", "N100": "H101 1.01, H102 1.02, Si71 1.78, Si63 1.99", "F108": "H109 1.05, Si63 2.18", "H109": "F108 1.05", "O110": "H111 0.96, H112 1.04", "H111": "O110 0.96"}, "bader_charges_e": {"Si63": 3.24, "N66": -2.27, "N100": -1.7, "F108": -0.82, "H109": 0.73, "O110": -1.28, "H111": 0.65}, "gap_eV": {"r²SCAN+rVV10": 3.83, "HSE06-D3(BJ)": 4.46}, "dipole_e_Å": 0.09}, {"state": "intermediate 1", "is": "a minimum", "energy_eV": -1.44, "lengths_Å": {"Si63–F108": 1.73, "O110–H109": 0.98, "N66–H111": 5.41, "F108–H109": 1.69, "O110–H111": 0.96, "Si63–N66": 1.91, "Si63–N100": 2.03}, "bonded_neighbours_Å": {"Si63": "F104 1.64, F106 1.67, F103 1.68, F108 1.73, N66 1.91, N100 2.03", "N66": "Si51 1.69, Si71 1.69, Si63 1.91", "N100": "H101 1.01, H102 1.01, Si71 1.78, Si63 2.03", "F108": "Si63 1.73", "H109": "O110 0.98", "O110": "H111 0.96, H109 0.98", "H111": "O110 0.96"}, "bader_charges_e": {"Si63": 3.27, "N66": -2.27, "N100": -1.68, "F108": -0.87, "H109": 0.71, "O110": -1.35, "H111": 0.65}, "gap_eV": {"r²SCAN+rVV10": 3.88, "HSE06-D3(BJ)": 4.56}, "dipole_e_Å": 0.1}, {"state": "saddle 2", "is": "a saddle", "energy_eV": -1.28, "lengths_Å": {"Si63–F108": 1.7, "O110–H109": 0.97, "N66–H111": 4.18, "F108–H109": 2.13, "O110–H111": 0.97, "Si63–N66": 1.93, "Si63–N100": 2.05}, "angles_deg": {"H109–F108–Si63": 161, "N66–Si63–F108": 90, "N100–Si63–F108": 86, "F108–H109–O110": 114, "H111–O110–H109": 100, "O110–H111–N66": 122, "Si63–N66–H111": 74}, "imaginary_wavenumber_per_cm": 254, "bonded_neighbours_Å": {"Si63": "F104 1.64, F106 1.67, F103 1.68, F108 1.70, N66 1.93, N100 2.05", "N66": "Si51 1.69, Si71 1.69, Si63 1.93", "N100": "H101 1.01, H102 1.01, Si71 1.78, Si63 2.05", "F108": "Si63 1.70", "H109": "O110 0.97", "O110": "H111 0.97, H109 0.97", "H111": "O110 0.97"}, "bader_charges_e": {"Si63": 3.27, "N66": -2.27, "N100": -1.68, "F108": -0.87, "H109": 0.68, "O110": -1.29, "H111": 0.63}, "gap_eV": {"r²SCAN+rVV10": 3.93, "HSE06-D3(BJ)": 4.7}, "dipole_e_Å": -0.12}, {"state": "intermediate 2", "is": "a minimum", "energy_eV": -1.45, "lengths_Å": {"Si63–F108": 1.72, "O110–H109": 0.96, "N66–H111": 3.81, "F108–H109": 3.08, "O110–H111": 0.98, "Si63–N66": 1.91, "Si63–N100": 2.04}, "bonded_neighbours_Å": {"Si63": "F104 1.64, F106 1.67, F103 1.68, F108 1.72, N66 1.91, N100 2.04", "N66": "Si51 1.69, Si71 1.69, Si63 1.91", "N100": "H101 1.01, H102 1.01, Si71 1.78, Si63 2.04", "F108": "Si63 1.72", "H109": "O110 0.96", "O110": "H109 0.96, H111 0.98", "H111": "O110 0.98"}, "bader_charges_e": {"Si63": 3.27, "N66": -2.27, "N100": -1.69, "F108": -0.87, "H109": 0.64, "O110": -1.33, "H111": 0.7}, "gap_eV": {"r²SCAN+rVV10": 3.88, "HSE06-D3(BJ)": 4.56}, "dipole_e_Å": 0.09}, {"state": "saddle 3", "is": "a saddle", "energy_eV": -0.3, "lengths_Å": {"Si63–F108": 1.65, "O110–H109": 0.97, "N66–H111": 2.04, "F108–H109": 1.87, "O110–H111": 0.99, "Si63–N66": 3.58, "Si63–N100": 1.93}, "angles_deg": {"H109–F108–Si63": 103, "N66–Si63–F108": 94, "N100–Si63–F108": 84, "F108–H109–O110": 146, "H111–O110–H109": 106, "O110–H111–N66": 172, "Si63–N66–H111": 58}, "bonded_neighbours_Å": {"Si63": "F104 1.59, F103 1.61, F106 1.65, F108 1.65, N100 1.93", "N66": "Si71 1.64, Si51 1.66", "N100": "H101 1.02, H102 1.02, Si71 1.84, Si63 1.93", "F108": "Si63 1.65", "H109": "O110 0.97", "O110": "H109 0.97, H111 0.99", "H111": "O110 0.99"}, "bader_charges_e": {"Si63": 3.27, "N66": -2.21, "N100": -1.71, "F108": -0.85, "H109": 0.67, "O110": -1.33, "H111": 0.63}, "gap_eV": {"r²SCAN+rVV10": 3.96, "HSE06-D3(BJ)": 4.76}, "dipole_e_Å": -0.43}, {"state": "intermediate 3", "is": "a minimum", "energy_eV": -0.59, "lengths_Å": {"Si63–F108": 1.62, "O110–H109": 0.96, "N66–H111": 1.76, "F108–H109": 2.03, "O110–H111": 1.01, "Si63–N66": 3.81, "Si63–N100": 2.01}}, {"state": "intermediate 4", "is": "a minimum", "energy_eV": -0.78, "lengths_Å": {"Si63–F108": 1.61, "O110–H109": 0.97, "N66–H111": 1.83, "F108–H109": 2.68, "O110–H111": 1.0, "Si63–N66": 3.41, "Si63–N100": 1.94}}, {"state": "saddle 4", "is": "a saddle", "energy_eV": -0.6, "lengths_Å": {"Si63–F108": 1.61, "O110–H109": 0.97, "N66–H111": 1.3, "F108–H109": 2.59, "O110–H111": 1.24, "Si63–N66": 3.43, "Si63–N100": 1.96}, "angles_deg": {"H109–F108–Si63": 76, "N66–Si63–F108": 72, "N100–Si63–F108": 85, "F108–H109–O110": 100, "H111–O110–H109": 113, "O110–H111–N66": 165, "Si63–N66–H111": 56}, "imaginary_wavenumber_per_cm": 1068, "bonded_neighbours_Å": {"Si63": "F104 1.59, F108 1.61, F106 1.63, F103 1.63, N100 1.96", "N66": "H111 1.30, Si71 1.68, Si51 1.70", "N100": "H101 1.02, H102 1.02, Si71 1.82, Si63 1.96", "F108": "Si63 1.61", "H109": "O110 0.97", "O110": "H109 0.97, H111 1.24", "H111": "O110 1.24, N66 1.30"}, "bader_charges_e": {"Si63": 3.28, "N66": -2.13, "N100": -1.7, "F108": -0.85, "H109": 0.65, "O110": -1.31, "H111": 0.57}, "gap_eV": {"r²SCAN+rVV10": 3.86, "HSE06-D3(BJ)": 4.6}, "dipole_e_Å": -0.28}, {"state": "the path's end", "is": "a minimum", "energy_eV": -1.58, "lengths_Å": {"Si63–F108": 1.61, "O110–H109": 0.97, "N66–H111": 1.02, "F108–H109": 2.85, "O110–H111": 2.26, "Si63–N66": 3.4, "Si63–N100": 1.98}, "bonded_neighbours_Å": {"Si63": "F104 1.59, F108 1.61, F106 1.62, F103 1.63, N100 1.98", "N66": "H111 1.02, Si71 1.70, Si51 1.74", "N100": "H101 1.02, H102 1.02, Si71 1.81, Si63 1.98", "F108": "Si63 1.61", "H109": "O110 0.97", "O110": "H109 0.97, H112 0.97", "H111": "N66 1.02"}, "bader_charges_e": {"Si63": 3.28, "N66": -2.02, "N100": -1.71, "F108": -0.85, "H109": 0.66, "O110": -1.31, "H111": 0.48}, "gap_eV": {"r²SCAN+rVV10": 3.92, "HSE06-D3(BJ)": 4.64}, "dipole_e_Å": -0.12}, {"state": "the surface after the step", "is": "a minimum", "lengths_Å": {"N66–H111": 1.02}, "stiff_vibrations_per_cm": [1534, 1571, 3443, 3493, 3521, 3576, 3639], "bonded_neighbours_Å": {"N66": "H111 1.02, Si71 1.72, Si51 1.73", "N100": "H102 1.01, H101 1.01, Si71 1.72", "H111": "N66 1.02"}, "bader_charges_e": {"N66": -2.0, "N100": -1.63, "H111": 0.44}, "gap_eV": {"r²SCAN+rVV10": 3.86, "HSE06-D3(BJ)": 4.46}, "band_edges_from_the_vacuum_eV": {"r²SCAN+rVV10": {"highest_filled": -4.64, "lowest_empty": -0.78}, "HSE06-D3(BJ)": {"highest_filled": -5.3, "lowest_empty": -0.83}}, "dipole_e_Å": 0.4}, {"state": "the first leaving gas", "is": "a molecule of H₂O", "lengths_Å": {"O110–H109": 0.96}, "stiff_vibrations_per_cm": [1636, 3779, 3883], "bonded_neighbours_Å": {"H109": "O110 0.96", "O110": "H109 0.96, H112 0.96"}, "bader_charges_e": {"H109": 0.62, "O110": -1.24}, "homo_lumo_gap_eV": {"r²SCAN+rVV10": 7.2, "HSE06-D3(BJ)": 7.96}}, {"state": "the second leaving gas", "is": "a molecule of SiF₄", "lengths_Å": {"Si63–F108": 1.56}, "bonded_neighbours_Å": {"Si63": "F106 1.56, F104 1.56, F103 1.56, F108 1.56", "F108": "Si63 1.56"}, "bader_charges_e": {"Si63": 3.3, "F108": -0.82}, "homo_lumo_gap_eV": {"r²SCAN+rVV10": 10.5, "HSE06-D3(BJ)": 11.51}}]}, "structures": {"about": "Positions in Å of the reacting groups and the atoms that hold them, with the vacuum along +z. The minima and saddles are r²SCAN+rVV10's. The slab is periodic in its plane, so two bonded atoms may be printed a cell apart."}, "notes_on_the_results": {"doubts": ["At saddle 3 none of the step's own bonds is clearly forming or breaking: each is either well beyond a bond's length or little changed by the unstable mode, in which F103 moves most. So it's either a very loose saddle or that of another motion on the way, such as a group's turning. Values that rest on it are this path's, and a better path may lie lower.", "At the path's end what is to leave is still bonded to an overfull atom (Si63–N100). No sound way on from there was found, so a higher saddle may follow."]}, "run_times": ["r²SCAN+rVV10 relaxation in VASP, with the learned potential PET-MAD choosing the steps, 2 runs (103 atoms): 256 to 297 s each on 16 vCPUs (AMD EPYC).", "r²SCAN+rVV10 single point in VASP, after a rough start in RPBE, 43 runs (103 to 112 atoms): 158 to 414 s each on 32 vCPUs (AMD EPYC, Intel Xeon).", "search for the lowest product with the learned potential PET-MAD and D3(BJ), 4 runs (105 to 112 atoms): 523 to 734 s each on 16 vCPUs (AMD EPYC).", "r²SCAN+rVV10 relaxation of a molecule in VASP, with the learned potential PET-MAD choosing the steps, 7 runs (2 to 5 atoms): 75 to 169 s each on 8 vCPUs (AMD EPYC, Intel Xeon).", "r²SCAN+rVV10 single point of a molecule in VASP, after a rough start in RPBE, 7 runs (2 to 5 atoms): 82 to 104 s each on 8 vCPUs (AMD EPYC).", "r²SCAN+rVV10 relaxation in VASP, with the learned potential PET-MAD choosing the steps, 26 runs (104 to 112 atoms): 150 to 1,713 s each on 32 vCPUs (AMD EPYC, Intel Xeon).", "relaxations with the learned potential PET-MAD and D3(BJ) (107 atoms): 629 s on 8 vCPUs (AMD EPYC).", "search for the step's paths with the learned potential PET-MAD and D3(BJ) (112 atoms): 12,563 s on 16 vCPUs (AMD EPYC).", "starts for a second search with the learned potential PET-MAD and D3(BJ) (112 atoms): 529 s on 8 vCPUs (AMD EPYC).", "searches for saddles and their ends with a learned potential, and not DFT (112 atoms): 200 s on one shared H100.", "single points on a second search's paths with the learned potential PET-MAD and D3(BJ) (112 atoms): 400 s on 4 vCPUs (AMD EPYC).", "r²SCAN+rVV10 search for saddles and their ends in VASP, with the learned potential PET-MAD choosing the steps, 3 runs (112 atoms): 2,870 to 4,840 s each on 32 vCPUs (AMD EPYC, Intel Xeon).", "first guesses at the step's saddles with the learned potential PET-MAD and D3(BJ) (109 atoms): 342 s on 16 vCPUs (AMD EPYC).", "relaxations with a learned potential, and not DFT (104 atoms): 26 s on one shared H100.", "checks of the proposed structures with the learned potential PET-MAD and D3(BJ) (109 atoms): 58 s on 8 vCPUs (AMD EPYC).", "rev-vdW-DF2 single point of a molecule in VASP, after a rough start in RPBE, 5 runs (2 to 5 atoms): 32 to 45 s each on 8 vCPUs (AMD EPYC, Intel Xeon).", "RPBE single point of a molecule in VASP, after a rough start in RPBE, 5 runs (2 to 5 atoms): 15 to 22 s each on 8 vCPUs (AMD EPYC, Intel Xeon).", "HSE06-D3(BJ) single point of a molecule in VASP, after a rough start in RPBE, 5 runs (2 to 5 atoms): 25 to 30 s each on 8 vCPUs (AMD EPYC, Intel Xeon).", "rev-vdW-DF2 single point in VASP, after a rough start in RPBE, 19 runs (104 to 112 atoms): 93 to 222 s each on 16 vCPUs (AMD EPYC, Intel Xeon).", "RPBE single point in VASP, after a rough start in RPBE, 19 runs (104 to 112 atoms): 90 to 384 s each on 16 vCPUs (AMD EPYC, Intel Xeon).", "HSE06-D3(BJ) single point in VASP, after a rough start in RPBE, 19 runs (104 to 112 atoms): 174 to 361 s each on 32 vCPUs (AMD EPYC, Intel Xeon).", "r²SCAN+rVV10 force constants by finite differences in VASP, 21 runs (104 to 112 atoms): 1,986 to 9,295 s each on 32 vCPUs (AMD EPYC, Intel Xeon).", "r²SCAN+rVV10 force constants by finite differences in VASP, 5 runs (2 to 5 atoms): 263 to 644 s each on 8 vCPUs (AMD EPYC, Intel Xeon).", "search for adsorbed complexes with the learned potential PET-MAD and D3(BJ), 6 runs (112 atoms): 594 to 1,081 s each on 16 vCPUs (Intel Xeon).", "r²SCAN+rVV10 search for a saddle and its ends in VASP, with the learned potential PET-MAD choosing the steps, 5 runs (112 atoms): 712 to 2,151 s each on 32 vCPUs (AMD EPYC, Intel Xeon).", "r²SCAN+rVV10 chain of points between two minima in VASP, with the learned potential PET-MAD choosing the steps, 3 runs (112 atoms): 518 to 4,969 s each on 32 vCPUs (AMD EPYC)."]}